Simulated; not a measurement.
{"formula": "HfTiMn2Ir2Al2", "space_group": "P-4m2", "property": "magnetic ordering temperature, exchange couplings and magnons", "method": {"name": "r²SCAN linear response, with a classical Monte Carlo", "program": "The DFT code and UppASD 6.0.2"}, "notes": ["These values belong to the calculated collinear order, which may well not be the real one, and another order would have others.", "The spins are turned slightly, with all the electrons free to relax, and the energy is mapped on E = −Σ J e·e over pairs of unit vectors, so a positive J favours parallel spins.", "The model leaves out anisotropy, which can hold a collinear order against a small gain.", "The Curie–Weiss temperature is much rougher than an ordering temperature, and can have the wrong sign where couplings compete.", "A coupling's neighbours are the number of such pairs that an atom of its first site has, on average.", "With the same couplings, quantum spins S would have mean-field and Curie–Weiss temperatures (S + 1)/S times as large as these classical ones.", "The values leave out spin–orbit coupling.", "The remaining notes are on the crystal's structure and ground state.", "r²SCAN can choose the wrong magnetic order, or give one to a crystal that really has none."], "caution": "Some of these results are doubtful; see the notes after them.", "structure": {"cell": {"a": 4.355, "c": 6.382}, "sites": [["Hf", "1a", 0, 0, 0], ["Ti", "1c", 0.5, 0.5, 0.5], ["Mn", "2g", 0, 0.5, 0.2628], ["Ir", "2g", 0, 0.5, 0.7405], ["Al", "1b", 0.5, 0.5, 0], ["Al", "1d", 0, 0, 0.5]], "relaxed_in": "r²SCAN", "starting_structure": "a calculated one from the Open Quantum Materials Database"}, "values": {"neel_temperature_K": null, "mean_field_temperature_K": null, "curie_weiss_temperature_K": -783, "model_keeps_the_order": false, "magnon_bandwidth_meV": null, "mean_spins_with_what_they_induce_μB": {"Mn": 4.08}, "chief_couplings": [{"pair": "Mn–Mn", "distance_Å": 4.32, "neighbours": 4, "spins": "75% opposed", "J_meV": {"from": -21.4, "to": -15.1}}, {"pair": "Mn–Mn", "distance_Å": 4.36, "neighbours": 4, "spins": "half opposed", "J_meV": -17.6}, {"pair": "Mn–Mn", "distance_Å": 4.55, "neighbours": 4, "spins": "75% opposed", "J_meV": -22.3}, {"pair": "Mn–Mn", "distance_Å": 6.16, "neighbours": 2, "spins": "parallel", "J_meV": 12.3}, {"pair": "Mn–Mn", "distance_Å": 6.16, "neighbours": 2, "spins": "opposed", "J_meV": -7.5}, {"pair": "Mn–Mn", "distance_Å": 6.38, "neighbours": 2, "spins": "parallel", "J_meV": 13.5}, {"pair": "Mn–Mn", "distance_Å": 7.52, "neighbours": 4, "spins": "parallel", "J_meV": 1.3}, {"pair": "Mn–Mn", "distance_Å": 7.52, "neighbours": 2, "spins": "parallel", "J_meV": -0.5}, {"pair": "Mn–Mn", "distance_Å": 7.52, "neighbours": 2, "spins": "opposed", "J_meV": 0.1}, {"pair": "Mn–Mn", "distance_Å": 7.73, "neighbours": 2, "spins": "parallel", "J_meV": -1.6}, {"pair": "Mn–Mn", "distance_Å": 7.73, "neighbours": 4, "spins": "half opposed", "J_meV": -0.6}, {"pair": "Mn–Mn", "distance_Å": 7.73, "neighbours": 2, "spins": "opposed", "J_meV": 0.0}]}, "ground_state": {"method": "r²SCAN", "program": "dft", "energy_above_hull_meV_per_atom": 26, "magnetic_order": "antiferromagnetic"}, "notes_on_the_results": {"notes": ["In this calculation it is an insulator, with a gap of 0.19 eV. That is judged on a k-mesh, between whose points so narrow a gap may close.", "All of one atom's couplings add up to: Mn +171 meV. In such a sum each counts as positive where it favours this order. The model fades them out between 7 and 14 Å, and each sum is of the faded ones, though the chief couplings are given whole. Pairs that the crystal's symmetry relates have different couplings in this order, which no Heisenberg model on a rigid lattice would give. One cause may be that the order strains the cell, so that the pairs' lengths differ from those listed by up to 0.17 Å. The couplings are therefore averaged for all but the magnons, and then add up to: Mn +116 meV. In the model, parallel spins lie 159 meV per spin above this order, with the structure held.", "Cooled in UppASD, the model ends in a spiral or canted state, 0.27 meV per spin below this order. That gain is 0.5% of the cooled state's energy. In that state the Mn–Mn pairs at 4.36 Å that are opposed in this order have a mean cosine of +0.31, and the Mn–Mn pairs at 4.55 Å that are parallel in this order have a mean cosine of −0.31.", "In a classical Monte Carlo (UppASD) the cooled state orders at 202 K, against 451 K in mean field. Since that state isn't the collinear order that was calculated, neither of its temperatures is given as a value. Couplings from small turns may not hold so far from the calculated order, so they suggest only that turning some spins would lower it.", "The response is on a k-mesh of 64 points, with a smearing of 0.05 eV. The DFT code warned that this smearing is too wide for a gap on that mesh, so the couplings may be far from those at 0 K.", "For Cr, Mn, Fe and Ni, r²SCAN's couplings are usually too strong (judging by Alaei et al., arXiv:2504.15764). Classical spins order too low, which partly hides that in the temperature.", "The remaining notes are on the crystal's structure and ground state.", "In its magnetic order, a distortion strains the crystal by up to 2.7%, which is averaged out in the structure that is given.", "The ground state's band edges weren't searched for again with spin–orbit coupling, so its gap with that may be too wide.", "Calculated moments can open a gap as narrow as this crystal's in one that is really a metal, as r²SCAN's do in TaSe₂, though a real gap may also be wider."]}, "run_times": {"this_property": ["r²SCAN single point (32 atoms, 36 k-points, spin-polarised, light settings): 21 s on 16 vCPUs (AMD EPYC).", "r²SCAN single point with exchange couplings (32 atoms, 64 k-points, spin-polarised): 4.4 min on 60 vCPUs (Intel Xeon).", "UppASD, classical Heisenberg Monte Carlo temperature scan with the model's ground state and spin waves (8 spins and 752 couplings per cell, supercells of some thousands of spins): 8.7 min on 2 vCPUs (AMD EPYC).", "Together these used 4.8 vCPU-hours."]}}